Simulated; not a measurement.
{"formula": "ZrCoCu", "space_group": "Cmcm", "property": "relaxed structure and formation energy", "method": {"name": "r²SCAN", "program": "dft", "known_error": "On alloys and other crystals with few anions or none in our tests, it missed measured formation enthalpies by 0.05 eV per atom and volumes by 1.5% on average. Its competing phases and elements may have used any of our builds. Put on one zero, their energies agreed within 0.13 meV per atom in nine of ten, but about one magnetic run in fifty ended in another state."}, "notes": ["A learned potential took the relaxation's first steps, and DFT finished it. No distortion of lower symmetry was looked for, except any that an order of spins or orbitals brings, so the crystal may be unstable against one.", "The hull is built from a list of measured and predicted phases of these elements, in the same method. Most of those were relaxed by a learned potential and then loosely by DFT, which in a few left the potential's cell as it was.", "In our tests the cohesive energies of 22 transition metals missed by 0.4 eV per atom on average, and a compound carries its elements' errors in proportion.", "The states at the Fermi level are averaged over about 0.1 eV.", "The formation energy is relative to ω-Zr (lower in r²SCAN than its usual form), ferromagnetic fcc Co (lower in r²SCAN than its usual form) and fcc Cu.", "Our list of phases has no other structure of this formula, so none was compared.", "r²SCAN puts the magnetic metals Cr, Fe and Co too low in energy beside many of their compounds, so one that has been made can seem unstable, most of all where that element is among its competing phases. In our tests, the formation energies of CoSb, Co₂P, Zr₂Co, HfCo₂, FeGe, FeSi and Cr₃Si lay about 0.1 to 0.2 eV per atom above measured ones, but those of Pt's alloys with Cr or Fe (CrPt₃, FePt, FePt₃ and Fe₃Pt) lay about as far below."], "structure": {"cell": {"a": 3.949, "b": 8.858, "c": 4.962}, "sites": [["Zr", "4c", 0, 0.2953, 0.25], ["Co", "4c", 0, 0.5969, 0.25], ["Cu", "4a", 0, 0, 0]], "relaxed_in": "r²SCAN", "before_relaxation": {"source": "a calculated one from the Alexandria database", "space_group": "Cmcm", "cell": {"a": 3.992, "b": 8.934, "c": 5.004}, "sites": [["Zr", "4c", 0, 0.2958, 0.25], ["Co", "4c", 0, 0.5978, 0.25], ["Cu", "4a", 0, 0, 0]]}}, "values": {"formation_energy_eV_per_atom": -0.159, "energy_above_hull_meV_per_atom": 90, "cohesive_energy_eV_per_atom": 4.93, "band_gap_eV": 0.0, "states_at_fermi_level_per_eV_per_atom": 0.73, "unenhanced_sommerfeld_coefficient_mJ_per_K2_per_mol_of_atoms": 1.72, "density_g_per_cm3": 8.18, "volume_Å3_per_atom": 14.46, "magnetic_order": "none", "dimensions_of_bonding": 3, "is_polar": false, "nearest_neighbours_Å": {"Co–Cu": 2.48, "Cu–Cu": 2.48, "Zr–Co": 2.64}, "neighbours": {"Zr": "5 Co (2 at 2.64, 2 at 2.66 and 1 at 2.67 Å), 6 Cu (2 at 2.90 and 4 at 2.95 Å) and 4 Zr at 3.27 Å", "Co": "4 Cu at 2.48 Å and 5 Zr (2 at 2.64, 2 at 2.66 and 1 at 2.67 Å)", "Cu": "2 Cu at 2.48 Å, 4 Co at 2.48 Å and 6 Zr (2 at 2.90 and 4 at 2.95 Å)"}, "shortest_distances_of_other_pairs_Å": {"Co–Co": 3.02}, "lowest_mixture_of_other_formulas": [{"formula": "ZrCo", "space_group": "Pm-3m", "share_of_atoms": 0.405, "formation_energy_eV_per_atom": -0.318, "structure_is_from": "the Materials Project"}, {"formula": "Zr2Co3Cu4", "space_group": "Fmmm", "share_of_atoms": 0.393, "formation_energy_eV_per_atom": -0.216, "structure_is_by_analogy": true}, {"formula": "Zr14Cu51", "space_group": "P-6", "share_of_atoms": 0.203, "formation_energy_eV_per_atom": -0.176, "structure_is_from": "the Materials Project"}], "energy_above_that_mixture_meV_per_atom": 90}, "notes_on_the_results": {"notes": ["The relaxed crystal is itself among the listed phases, one from Alexandria.", "No lower state came from starting with parallel or opposed spins."]}, "run_times": {"relaxation_and_ground_state": ["The learned potential PET-OMat, first guess at the structure, which DFT may not use (6 atoms): 7 s on 4 vCPUs (Intel Xeon).", "r²SCAN single point, 2 runs (6 atoms): 6 s (120 k-points, spin-polarised) and 17 s (1,120 k-points) on 4 vCPUs.", "r²SCAN relaxation (6 atoms, 480 k-points, 5 steps): 19 s on 4 vCPUs (Intel Xeon 6975P-C).", "r²SCAN single point, 7 runs (light settings): from 12 s (6 atoms, 480 k-points) to 61 s (12 atoms, 240 k-points, spin-polarised) on 4 vCPUs (AMD EPYC), summing to 3.6 min.", "r²SCAN single point, 2 runs (12 atoms, 240 k-points, spin-polarised, light settings): 18 to 19 s each on 16 vCPUs (AMD EPYC).", "r²SCAN single point with band energies (6 atoms, 480 k-points, bands at 430 k-points): 39 s on 4 vCPUs (AMD EPYC 7R43).", "Together these used 30 vCPU-minutes."]}}